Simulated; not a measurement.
{"step": "BCl2* → BCl* + Cl*", "face": "Rh(111)", "about": "Part of a network of reactions for the thermal atomic layer deposition of Rh on itself. The slab was cut from the crystal at rev-vdW-DF2's lattice (a = 3.811 Å), and is 6.6 Å thick, with its lowest 50% of atoms held. In rev-vdW-DF2's tests of this slab with Cl, CO and an adatom, a finer k-mesh than the energies' moved an energy of adsorption by up to 0.01 eV (0.6%), a wider cell (where the site was the same) by 0.04 eV (2.1%), and more held layers by 0.06 eV (3.0%), where the percentages are of those energies' mean size. The clean slab has no moment in rev-vdW-DF2, but r²SCAN+rVV10 has a magnetic state that is 3 meV an atom lower, which isn't used.", "method": "Plane-wave PAW DFT in our DFT code. rev-vdW-DF2 made the structures and vibrations, from starts that learned potentials proposed, and r²SCAN+rVV10, optB88-vdW and RPBE are single points on those structures. optB88-vdW is close kin to rev-vdW-DF2, so their agreement shows little, and RPBE has no dispersion, so it binds large fragments too weakly. A star marks what is adsorbed. Each fragment is alone in its cell on a clean face, where a film that grows is crowded and rough. Energies are electronic, with no zero-point energy unless they say so. The slab is Rh64, with its lowest 32 atoms held, in a cell of 1.01 nm² by 22.5 Å, with a dipole correction. Its k-mesh is 2×2 shifted for structures and 3×3 shifted for energies, which are extrapolated from a Gaussian smearing of 0.2 eV. Each energy had a search for lower electronic states. rev-vdW-DF2's also tested for a magnet, and the other methods have spin only where it found one. Wavenumbers are with the slab held still, so by the reduced mass the stretch of a bond to one of its atoms is too low, by up to about half where that atom is much the lighter. Reactants and products are each at their lowest found, and apart, from runs that aren't among those timed here. Atoms count as bonded within 1.22 times the sum of their covalent radii plus 0.1 Å, and hollows of different stacking aren't told apart.", "search": "The learned potential PET-MAD began 18 scans and 40 guesses with the bonds half made, and refined the lowest, which it also tried at 24 other places. Another learned potential climbed from 32 copies of the lowest tops. DFT tried 3 of the lowest paths, and a lower one may exist. Moves between sites and conformers are taken to be faster than the step. One calculator jumped between all these structures, which is the likely cause of any warning on its trajectory's energy.", "known_errors": ["Against 15 barriers of small molecules on Ru, Rh, Ir and NiAl, derived from measurements (three are those of functionals that match molecular beams, one of them RPBE), the mean absolute error was 0.41 eV (46% of the mean size) in rev-vdW-DF2, 0.50 (55%) in r²SCAN+rVV10, 0.35 (39%) in optB88-vdW and 0.16 (18%) in RPBE. On average rev-vdW-DF2 put the 7 from the gas 0.56 eV (77%) too low, the 5 splittings on the surface 0.29 eV (31%) too low and the 3 recombinations 0.28 eV (22%) too high. In rev-vdW-DF2, 29 differences between them of over 0.2 eV (0.87 on average) were 58% off, and 86% had the right sign. So rev-vdW-DF2 missed our pass mark (0.2 eV and 25%, with differences under 50% off and 85% right in sign). RPBE met it. Trends between faces are barely tested. No measured case had a halogen, a precursor or a large ligand, or was on Mo or a silicide.", "A random 162 steps were searched again on PET-MAD alone, about three times as hard and from another seed. In rev-vdW-DF2 its top was over 0.1 eV lower (about 14% of a typical barrier) in 24, and that much higher in 11. Only 10 of the lower ones were converged saddles that lead to the products, and those were at most 0.5 eV lower.", "As a test of the program alone, VASP made r²SCAN+rVV10 single points on the same structures for 1099 steps of smaller fragments without spin. Its barriers differed from our DFT code's by a mean 0.004 eV (0.6% of their mean size), and by at most 0.03."], "outcome": "The top is a saddle that was converged on DFT's forces, with a negative curvature along its mode. DFT relaxations from its two sides gave the structures before and after it. Those could stop at 0.05 eV/Å, so either may be a shelf and no true minimum.", "top_above_the_reactants_eV": {"rev-vdW-DF2": 0.19, "r²SCAN+rVV10": 0.2, "optB88-vdW": 0.18, "RPBE": 0.13, "range": "0.07 eV, 40% of their mean size (0.02 eV without RPBE)"}, "reaction_energy_eV": {"rev-vdW-DF2": -0.91, "r²SCAN+rVV10": -1.03, "optB88-vdW": -0.87, "RPBE": -0.92, "range": "0.16 eV, 17% of their mean size (0.16 eV without RPBE)", "signs": "agree"}, "rates": {"about": "By transition-state theory, at kT/h over the highest in free energy of the top and the two sides, with no tunnelling, diffusion or count of equivalent paths. Where two fragments meet, a constant is per site, and is to be multiplied by both coverages. The adsorbate's atoms vibrate harmonically on a rigid slab, with imaginary modes and those under 50 cm⁻¹ raised to that, which understates the entropy of what is loosely bound.", "°C": [200, 300, 400], "forward": {"rev-vdW-DF2_zero_point_change_to_the_top_eV": -0.02, "rev-vdW-DF2_prefactor_over_the_top_at_300_°C_per_s": "9.5e+12", "log10_rate_constant_per_s": {"rev-vdW-DF2": [11.2, 11.5, 11.8], "r²SCAN+rVV10": [11.0, 11.4, 11.7], "optB88-vdW": [11.3, 11.6, 11.8], "RPBE": [11.8, 12.0, 12.2], "range": [0.8, 0.6, 0.5], "range_without_RPBE": [0.3, 0.2, 0.1]}}, "backward": {"rev-vdW-DF2_zero_point_change_to_the_top_eV": -0.03, "rev-vdW-DF2_prefactor_over_the_top_at_300_°C_per_s": "1.7e+13", "log10_rate_constant_per_s": {"rev-vdW-DF2": [1.7, 3.8, 5.2], "r²SCAN+rVV10": [0.4, 2.7, 4.3], "optB88-vdW": [2.3, 4.2, 5.6], "RPBE": [2.3, 4.2, 5.6], "range": [1.9, 1.5, 1.3], "range_without_RPBE": [1.9, 1.5, 1.3]}}}, "in_rev-vdW-DF2": {"apart": {"BCl2*": "Cl to 1 Rh (×2); B to 2 Rh", "BCl*": "B to 3 Rh", "Cl*": "Cl to 3 Rh"}, "along_the_path": {"before": {"eV_against_the_top_on_the_structures_mesh": -0.16, "parting_Cl1–B2_Å": 1.86, "bonded": "Cl to 1 Rh (×2); B to 2 Rh"}, "top": {"eV_against_the_top_on_the_structures_mesh": 0.0, "parting_Cl1–B2_Å": 2.31, "bonded": "Cl to 1 Rh; B to 3 Rh"}, "after": {"eV_against_the_top_on_the_structures_mesh": -1.05, "parting_Cl1–B2_Å": 4.69, "bonded": "Cl to 3 Rh; B to 3 Rh"}}, "at_the_top": {"bonds_to_the_slab_Å": {"Cl1–Rh(s)": [2.35], "B2–Rh(s)": [2.07, 2.07, 2.41]}, "own_bonds_Å": {"Cl1–B2": 2.31, "B2–Cl3": 1.76}, "bader_charge_e": -0.16, "bader_charges_e": {"Cl1": -0.39, "B2": 0.88, "Cl3": -0.65}, "work_function_eV": {"clean": 5.43, "with_it": 5.56}, "d_band_centre_of_the_bonded_atoms_when_clean_eV": -1.77, "largest_move_of_a_slab_atom_Å": 0.08, "wavenumbers_cm-1": "253i 29 57 74 121 241 287 353 839", "structure_Å": "Cl1 0.00 0.00 2.34; B2 -1.87 1.10 1.54; Cl3 -2.73 1.59 3.00; Rh(s) 0.57 -0.31 0.08; Rh(s) -0.80 2.07 0.06; Rh(s) -3.52 2.04 0.06; Rh(s) -2.18 -0.31 0.06"}}, "run_times": ["a search for a fragment's poses with the learned potential PET-MAD (67 atoms): 266 s on 16 vCPUs (AMD EPYC).", "a search for a step's saddles with the learned potential PET-MAD (67 atoms): 679 s on 16 vCPUs (AMD EPYC).", "rev-vdW-DF2 search for a saddle and its ends in our DFT code, with the learned potential PET-MAD choosing the steps, 2 runs (67 atoms): 741 to 2,618 s each on 16 vCPUs (Intel Xeon).", "rev-vdW-DF2 relaxation of a slab in our DFT code (64 atoms): 27 s on 16 vCPUs (AMD EPYC).", "rev-vdW-DF2 single point on a slab in our DFT code, with a search for lower electronic states, 3 runs (64 to 67 atoms): 21 to 280 s each on 16 vCPUs (AMD EPYC).", "r²SCAN+rVV10 single point on a slab in our DFT code, with a search for lower electronic states, 2 runs (64 to 67 atoms): 103 to 124 s each on 16 vCPUs (AMD EPYC).", "optB88-vdW single point on a slab in our DFT code, with a search for lower electronic states, 2 runs (64 to 67 atoms): 43 to 68 s each on 16 vCPUs (AMD EPYC).", "RPBE single point on a slab in our DFT code, with a search for lower electronic states, 2 runs (64 to 67 atoms): 26 to 41 s each on 16 vCPUs (AMD EPYC).", "searches for saddles and their ends with a learned potential, and not DFT (67 atoms): 14 s on one shared H100.", "rev-vdW-DF2 force constants of an adsorbate by finite differences in our DFT code (67 atoms): 213 s on 16 vCPUs (AMD EPYC)."]}